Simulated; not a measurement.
{"formula": "K2GaP2", "space_group": "P2_1/c", "property": "relaxed structure and formation energy", "method": {"name": "r²SCAN+rVV10", "program": "dft"}, "notes": ["A learned potential took the relaxation's first steps, and DFT finished it. No distortion of lower symmetry was looked for, except any that an order of spins or orbitals brings, so the crystal may be unstable against one.", "The hull is built from a list of measured and predicted phases of these elements, in the same method. Most of those were relaxed by a learned potential and then loosely by DFT, which in a few left the potential's cell as it was.", "A label such as K1 counts that element's sites, in the structure's order.", "Our list of phases has no other structure of this formula, so none was compared.", "The gap in r²SCAN+rVV10 is typically 20 to 30% too narrow, by our tests."], "structure": {"cell": {"a": 8.567, "b": 13.953, "c": 10.827, "beta": 118.54}, "sites": [["K", "4e", 0.0089, 0.1158, 0.0643], ["K", "4e", 0.0711, 0.6352, 0.8987], ["K", "4e", 0.281, 0.1111, 0.4714], ["K", "4e", 0.4827, 0.1275, 0.96], ["Ga", "4e", 0.3579, 0.7147, 0.7494], ["Ga", "4e", 0.4943, 0.0603, 0.2596], ["P", "4e", 0.1333, 0.6853, 0.2203], ["P", "4e", 0.2309, 0.5383, 0.2214], ["P", "4e", 0.2947, 0.554, 0.7476], ["P", "4e", 0.387, 0.2149, 0.2231]], "relaxed_in": "r²SCAN+rVV10", "before_relaxation": {"source": "a measured one from the Crystallography Open Database", "space_group": "P2_1/c", "cell": {"a": 8.636, "b": 14.016, "c": 10.973, "beta": 118.57}, "sites": [["K", "4e", 0.0062, 0.1151, 0.0668], ["K", "4e", 0.0683, 0.6345, 0.8959], ["K", "4e", 0.2798, 0.1115, 0.4713], ["K", "4e", 0.4783, 0.1281, 0.959], ["Ga", "4e", 0.3593, 0.7149, 0.7485], ["Ga", "4e", 0.4921, 0.0607, 0.2582], ["P", "4e", 0.1332, 0.6859, 0.2173], ["P", "4e", 0.2346, 0.5385, 0.2217], ["P", "4e", 0.2931, 0.5542, 0.7455], ["P", "4e", 0.3844, 0.2152, 0.2213]]}}, "values": {"formation_energy_eV_per_atom": -0.59, "energy_above_hull_meV_per_atom": 0, "cohesive_energy_eV_per_atom": 2.98, "band_gap_eV": 1.43, "gap_is_direct": false, "least_direct_gap_eV": 1.49, "density_g_per_cm3": 2.45, "volume_Å3_per_atom": 28.42, "magnetic_order": "none", "dimensions_of_bonding": 3, "is_polar": false, "nearest_neighbours_Å": {"P–P": 2.21, "Ga–P": 2.27, "K–P": 3.17}, "neighbours": {"K1": "6 P (4 at 3.17 to 3.30 and 2 at 3.89 to 3.91 Å), 3 K (1 at 3.49, 1 at 3.60 and 1 at 3.88 Å) and 2 Ga at 3.62 and 3.74 Å", "K2": "5 P at 3.26 to 3.37 Å", "K3": "6 P at 3.31 to 3.60 Å and 3 Ga (1 at 3.44, 1 at 3.54 and 1 at 3.62 Å) [1 more P at 3.98 Å]", "K4": "6 P at 3.17 to 3.72 Å, 4 Ga at 3.33 to 3.61 Å and 1 K at 3.64 Å", "Ga1 and Ga2": "3 P at 2.27 to 2.30 Å [GaP₃ trigonal plane]", "P1": "1 P at 2.21 Å, 1 Ga at 2.27 Å (P–P–Ga 106°) and 6 K at 3.25 to 3.89 Å", "P2": "1 P at 2.21 Å, 1 Ga at 2.28 Å (P–P–Ga 104°) and 7 K at 3.32 to 3.98 Å", "P3": "2 Ga at 2.30 Å (121° apart) and 6 K at 3.24 to 3.72 Å", "P4": "2 Ga at 2.28 and 2.30 Å (96° apart) and 5 K at 3.17 to 3.54 Å"}, "shortest_distances_of_other_pairs_Å": {"Ga–Ga": 3.4}, "lowest_mixture_of_other_formulas": [{"formula": "K3Ga3P4", "space_group": "Pnna", "share_of_atoms": 0.5, "formation_energy_eV_per_atom": -0.583, "structure_is_by_analogy": true}, {"formula": "K3GaP2", "space_group": "P2_1/c", "share_of_atoms": 0.3, "formation_energy_eV_per_atom": -0.555, "structure_is_by_analogy": true}, {"formula": "KP", "space_group": "P2_12_12_1", "share_of_atoms": 0.2, "formation_energy_eV_per_atom": -0.561, "structure_is_from": "the Materials Project"}], "energy_above_that_mixture_meV_per_atom": -19}, "measured": ["Measured at an unlisted temperature: a = 8.636 Å, b = 14.016 Å, c = 10.973 Å and β = 118.57° (Blase et al., Zeitschrift für Kristallographie 195, 115, 1991; COD 8104408). The relaxed volume is 2.5% smaller. In the measured cell, the relaxed fractional coordinates put every atom within 0.05 Å of its measured place.", "Measured: volume 29.16 Å³/atom (diffraction)."], "notes_on_the_results": {"notes": ["Its formula gives only the ratio of its atoms. Judged by their distances, some form P2 groups.", "Through its 3 P, each Ga shares corners with 2 Ga (Ga–P–Ga 96 to 121°). That count leaves out K.", "The formation energy is relative to bcc K, α-Ga and black P (measured enthalpies usually start from red P or else from white P, which lies higher).", "The relaxed crystal is itself among the listed phases, one from the Materials Project, and the Materials Project or the COD lists a sample in its space group.", "No moments survive from a start with parallel spins.", "The band gap is indirect, from the zone-boundary point k = (0.5, 0, 0) to a point near k = (0.16, 0, 0.1). At their nearest, the two edges' k-points lie 0.26 Å⁻¹ apart. The least direct gap lies at a point near k = (0.28, 0, 0.1). Here k is in the reciprocal axes of the conventional cell."], "on_the_method": {"known_error": "On compounds with a large volume per atom in our tests, it missed measured formation enthalpies by 0.06 eV per atom and volumes by 1.7% on average. Its competing phases and elements may have used any of our builds. Put on one zero, their energies agreed within 0.13 meV per atom in nine of ten, but about one magnetic run in fifty ended in another state."}}, "run_times": {"relaxation_and_ground_state": ["The learned potential PET-MAD, first guess at the structure, which DFT may not use (40 atoms): 17 s on 4 vCPUs (AMD EPYC).", "r²SCAN+rVV10 single point, 2 runs (40 atoms): 18 s (40 k-points) and 20 s (12 k-points, spin-polarised) on 16 vCPUs (AMD EPYC).", "r²SCAN+rVV10 relaxation (40 atoms, 12 k-points, 7 steps): 26 s on 16 vCPUs (AMD EPYC).", "r²SCAN+rVV10 single point with band energies, 3 runs (40 atoms, 12 k-points): from 23 s (bands at 20 k-points) to 32 s (bands at 36 k-points) on 16 vCPUs (AMD EPYC), summing to 82 s.", "Together these used 40 vCPU-minutes."]}}